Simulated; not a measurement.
{"formula": "Ti2AlN", "space_group": "P6_3/mmc", "property": "a first look at the mean thermal expansion and, from orthorhombic up, each axis's", "method": {"name": "quasi-harmonic phonons in a learned potential, starting from the crystal as relaxed in r²SCAN", "program": "the learned potential PET-MAD", "settings": {"potential": "PET-MAD"}, "run_in": "PET-MAD", "by_quantity": ["bulk modulus: PET-MAD, Reuss's bound at 300 K, on a structure that the potential relaxed and DFT didn't", "Grüneisen parameter: PET-MAD, quasi-harmonic to first order, on a structure that the potential relaxed and DFT didn't, at 300 K", "heat capacity: PET-MAD, quasi-harmonic to first order, at constant pressure, on a structure that the potential relaxed and DFT didn't, at 300 K", "linear thermal expansion: PET-MAD, quasi-harmonic to first order, on a structure that the potential relaxed and DFT didn't, at 300 K; a mean over directions", "mean linear thermal expansion: PET-MAD, quasi-harmonic to first order, on a structure that the potential relaxed and DFT didn't; a mean over directions"], "in_general": "The potential, not DFT, relaxes the crystal, whose phonons are calculated with it pulled and pushed. Grüneisen's relation gives the expansion, at the volume of 0 K. A potential's phonons can change erratically with strain. Which axis expands most is often wrong. The potential gives the forces and stresses. Our own scripts relax the crystal and take its compliance and force constants by finite differences, phonopy interpolates those, and the scripts sum over the modes.", "caveats": ["This first-order formula was chosen here over the full quasi-harmonic one because it matched measured expansions better, and this crystal may have been among those compared."]}, "notes": ["Thermal expansion, quasi-harmonic to first order, in the learned potential PET-MAD, which learned r²SCAN. The potential itself relaxed the crystal, to 13.15 Å³ per atom, and every value here is for that structure, which DFT didn't relax. The phonons are on a dense mesh, with the crystal pulled and pushed a little. The axes are those of its cell in P6_3/mmc, with a = 3.00 and c = 13.52 Å. The values along them are very unsure: the length of our pulls alone can part two equivalent directions by 10 × 10⁻⁶/K, as it did when hcp Zr was treated as orthorhombic. It leaves out electrons, spins, defects, melting and other changes of phase, and any anharmonicity beyond the modes' shift with strain."], "structure": {"cell": {"a": 2.976, "c": 13.622}, "sites": [["Ti", "4f", "1/3", "2/3", 0.5856], ["Al", "2c", "1/3", "2/3", 0.25], ["N", "2a", 0, 0, 0]], "relaxed_in": "r²SCAN", "starting_structure": "a calculated one from the Materials Project"}, "values": {"mean_linear_thermal_expansion_at_300_K_by_a_learned_potential_in_10⁻⁶/K": 7.0, "mean_linear_thermal_expansion_from_300_to_1000_K_by_a_learned_potential_in_10⁻⁶/K": 8.0, "mean_Grüneisen_parameter_at_300_K_by_a_learned_potential": 1.15, "thermal_pressure_coefficient_at_300_K_by_a_learned_potential_in_MPa/K": 2.88, "Reuss_bulk_modulus_at_300_K_by_a_learned_potential_in_GPa": "138.2 (and 137.7 at 0 K without vibrations)", "heat_capacity_at_constant_pressure_at_300_K_by_a_learned_potential_in_J/(K·mol_of_atoms)": 20.0, "thermal_expansion_along_a_at_300_K_by_a_learned_potential_in_10⁻⁶/K": 5.4, "thermal_expansion_along_b_at_300_K_by_a_learned_potential_in_10⁻⁶/K": 5.4, "thermal_expansion_along_c_at_300_K_by_a_learned_potential_in_10⁻⁶/K": 10.0}, "notes_on_the_results": {"notes": ["At 300 K the mean linear coefficient is 7.0 × 10⁻⁶/K: 5.4 across c and 10.0 along c. The mean coefficient is 2.7 at 100 K, 5.7 at 200 K, 7.6 at 400 K, 7.9 at 500 K, 8.2 at 700 K, 8.3 at 1000 K and 8.4 at 1300 K, and averages 8.0 from 300 to 1000 K. The modes and the stiffness are kept as at 0 K, so a real crystal's coefficient usually rises further when hot.", "At 300 K the coefficient is the mean Grüneisen parameter, 1.15, times the heat capacity, 2.50 J/(K cm³), over three times the bulk modulus, 138.0 GPa by Reuss's bound, all at the volume that zero-point motion gives at 0 K. The first two multiply to the thermal pressure coefficient, by which the pressure rises at fixed volume: 2.88 MPa/K.", "The lowest third of the modes, at 199 cm⁻¹ on average and with 53% of their kinetic energy on Ti, have a Grüneisen parameter of 1.27, and add 3.0 × 10⁻⁶/K to the mean coefficient. For the middle third (284 cm⁻¹, 74% on Ti) those are 1.13 and 2.5, and for the highest (521 cm⁻¹, 68% on N) 1.01 and 1.6.", "If the cell were held, the thermal pressure would grow by 2.54 across c and 3.83 along c, in MPa/K. The compliances that turn that into strain, at the volume of 0 K, are S₁₁ + S₁₂ = 3.65, S₁₃ = −1.00 and S₃₃ = 3.95 per TPa.", "Zero-point motion changes the static crystal's volume by +0.58%, and warming to 300 K by a further +0.35%. That takes the bulk modulus from the static crystal's 137.7 GPa to 138.2. The heat capacity at 300 K is 19.9 J/(K·mol of atoms) at constant volume, and 20.0 at constant pressure."], "on_the_method": {"caveats": ["The phonons are on a dense mesh, with the crystal pulled and pushed a little. The axes are those of its cell in P6_3/mmc, with a = 3.00 and c = 13.52 Å. The values along them are very unsure: the length of our pulls alone can part two equivalent directions by 10 × 10⁻⁶/K, as it did when hcp Zr was treated as orthorhombic. It leaves out electrons, spins, defects, melting and other changes of phase, and any anharmonicity beyond the modes' shift with strain."]}}, "run_times": {"this_calculation": ["The learned potential PET-MAD, relaxation (8 atoms): 9 s on 4 vCPUs (AMD EPYC).", "The learned potential PET-MAD, relaxation, and quasi-harmonic phonons in supercells (8-atom unit cell): 3.1 min on 4 vCPUs (AMD EPYC).", "Together these used 13 vCPU-minutes."]}}